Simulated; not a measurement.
{"formula": "MnPtGa", "space_group": "P6_3/mmc", "property": "magnetic ground state among collinear orders", "method": {"name": "r²SCAN", "program": "dft", "known_error": "On metals of V to Ni other than oxides and halides in our tests, it told rightly whether a magnet has a net moment or is an antiferromagnet in 82 of 96, made strong magnets' net moments 14% too large on average, and gave moments to 13 of 22 that have no magnetic order. Its competing phases and elements may have used any of our builds. Put on one zero, their energies agreed within 0.13 meV per atom in nine of ten, but about one magnetic run in fifty ended in another state."}, "notes": ["The moments are spins alone, and a site's is that within a sphere whose radius is about 0.4 of its atom's shortest bond.", "The values with spin–orbit coupling rest on a further run, with no atom moved and the spins started along c. All the others leave it out.", "The polarisation is averaged over about 0.1 eV.", "Moments that are too large can reverse the polarisation's sign, as they do in iron.", "In our tests r²SCAN made most magnetic metals' net moments too large, a few by over half. A weak moment can be several times too large, and even a large one may not be real.", "r²SCAN's large moments on Mn made several metals' volumes over 5% too large in our tests."], "caution": "Some of these results are doubtful; see the notes after them.", "structure": {"cell": {"a": 4.327, "c": 5.58}, "sites": [["Mn", "2a", 0, 0, 0], ["Pt", "2c", "1/3", "2/3", 0.25], ["Ga", "2d", "1/3", "2/3", 0.75]], "relaxed_in": "r²SCAN", "starting_structure": "a calculated one from the Open Quantum Materials Database"}, "values": {"magnetic_order": "ferromagnetic", "kind_of_order_is_decided_in_this_method": true, "net_moment_μB_per_formula_unit": 4.09, "magnetisation_T": 1.05, "site_moments_μB": {"Mn": 4.04, "Pt": 0.13, "Ga": -0.06}, "spin_polarisation_at_fermi_level_percent": 1, "with_spin_orbit": {"sizes_of_spin_moments_μB": {"Mn": 4.05}, "net_spin_moment_μB_per_formula_unit": 4.11}, "without_it_on_the_same_k_points": {"sizes_of_spin_moments_μB": {"Mn": 4.05}, "net_spin_moment_μB_per_formula_unit": 4.11}, "list_of_orders": [{"order": "parallel spins", "energy_meV_per_magnetic_atom": 0}, {"order": "spins opposed in none of the Mn–Mn pairs at 2.80 Å, 1/3 at 4.32 Å and 2/3 at 7.49 Å", "energy_meV_per_magnetic_atom": 3.8}, {"order": "spins opposed in none of the Mn–Mn pairs at 2.80 Å, 2/3 at 4.32 Å and 1/3 at 7.49 Å", "energy_meV_per_magnetic_atom": 24}, {"order": "spins opposed in half of the Mn–Mn pairs at 2.80 Å, 1/3 at 4.32 Å and 2/3 at 7.49 Å", "energy_meV_per_magnetic_atom": 31}, {"order": "spins opposed in all of the Mn–Mn pairs at 2.80 Å, none at 4.32 Å and none at 7.49 Å", "energy_meV_per_magnetic_atom": 36}]}, "measured": ["The measured magnetic order is ferromagnetic, canted, with a spin-density wave (quoted by Fecher et al., arXiv:2506.16788, 2025).", "The measured net moment is 3.3 μB per formula unit, saturated by a field of about 0.5 T along c, from 2 to 50 K, by magnetometry, on a single crystal (Dwari et al., arXiv:2505.01745, 2025).", "A real order can be non-collinear, or repeat over a longer distance than any of the few arrangements that are calculated.", "A measured moment includes the orbital part, which a calculation without spin–orbit coupling leaves out.", "Measured: saturation moment per atom 1.1 μB (single crystal, 2 K, SQUID-VSM magnetometry).", "Measured: saturation moment per atom 1.05 μB (Ni2In type, powder, magnetometry).", "Measured: saturation moment per atom 0.8767 μB (Ni2In type, powder, 4 K, VSM magnetometry)."], "ground_state": {"method": "r²SCAN", "program": "dft", "energy_above_hull_meV_per_atom": 0}, "notes_on_the_results": {"notes": ["By their coarse meshes of k-points, the list's energies can be several meV off.", "The crystal's relaxation began in space group Pnma with 12 atoms in the primitive cell, and ended within 0.03 Å of the higher symmetry of space group P6_3/mmc.", "This is the lowest state found from 16 collinear starts. The list's distances and energies, per Mn, are from rougher runs with fewer k-points, on the structure relaxed from parallel spins. With the two compared states relaxed and with the full k-points, the best other state lies 9.6 meV per Mn higher. The best other state turns over less often than the simplest orders do, as with two layers up and two down, or unevenly, as with one spin in four. Against parallel spins, the lowest of the simplest lies at +39 meV per Mn with the full k-points. The list leaves out further states, from +10.8 up."]}}